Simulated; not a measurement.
{"material": "amorphous Si₆₂Na₂₀Li₁₈ oxide", "family": "silicate glasses and oxynitrides", "design": {"base": "Si", "second": "Li", "second_percent": 18, "third": "Na", "third_percent": 20, "fourth": null, "fourth_percent": 0, "nitrogen": 0}, "nominal_atomic_percent": {"Li": 7.41, "Na": 8.23, "O": 58.85, "Si": 25.51}, "method": "One cell of this glass, which learned potentials quenched from the melt and DFT then relaxed. One cell's values scatter about the glass's. Springs kept the hot anions from pairing. So fast a quench leaves more disorder than a real glass has, and the composition may really crystallise or unmix. VASP then calculated the cells in r²SCAN+rVV10 at one k-point, without spin. A learned potential proposes how the ions follow a strain or a field, and directions in which it slides are pinned. That can leave one cell's modulus a fifth too high. The moduli are Voigt's averages, an upper bound. Neighbours are counted within 1.32 times the cation's usual distance to its three nearest anions, and their means are over the cations. The mean bond length averages each kind of bond's median. The formation energy is from the elements' crystals and molecules, with no correction. The electrons' responses are plain r²SCAN's. The spectrum is of independent electrons on a finer mesh, with the empty bands raised by HSE06's shift. Tauc's line is fitted where α is 30,000 to 200,000 per cm, and no gap is given where it ends well below the cells' lowest transitions. The index is at 633 nm, from ε∞ in a finite field, with that spectrum's dispersion.", "check_against_measurements": {"summary": "Against measurements on dense films and bulk glasses of oxides and oxynitrides, this method's mean error, and its root-mean-square error in a change, were: density 1% low and 5% (45 cases); Young's modulus 18% low and 21% (29 cases); index 1% high and 3% (34 cases); dielectric constant κ 3% low and 37% (76 cases); Tauc gap 13% low and 23% (31 cases, and 1 with no value). Over amorphous materials of all sorts, they were 1% high and 2% for 50 bond lengths, and 1% high and 13% for 53 coordination numbers. No formation energy or thermal conductivity was compared.", "properties": {"density": {"bar": "met", "least_change_taken_as_resolved": "12%"}, "Young's modulus": {"bar": "missed, with an error in a change of 21% (23% among films), against a bar of 11% and 64% for predicting no change", "least_change_taken_as_resolved": "26%"}, "refractive index": {"bar": "missed, with an error in a change of 4.1% among films, against a bar of 3.5% and 19% for predicting no change", "least_change_taken_as_resolved": "7%"}, "dielectric constant κ": {"bar": "missed, with an error in a change of 37% (45% among films), against a bar of 15% and 90% for predicting no change", "least_change_taken_as_resolved": "45%"}, "Tauc gap": {"bar": "missed, with an error in a change of 23%, against a bar of 9% and 39% for predicting no change", "least_change_taken_as_resolved": "26%"}, "mean bond length": {"bar": "missed, with an error in a change of 2.7% among films, against a bar of 2% and 22% for predicting no change", "least_change_taken_as_resolved": "4%"}, "mean coordination number": {"bar": "missed, with an error in a change of 13% (15% among films), against a bar of 10% and 69% for predicting no change", "least_change_taken_as_resolved": "17%"}}}, "atoms_in_the_cell": {"Li": 7, "Na": 9, "O": 60, "Si": 26}, "density_g_per_cm3": 2.362, "youngs_modulus_gpa": 64.598, "mean_coordination": 4.119, "mean_bond_length_angstrom": 1.865, "formation_energy_ev_per_atom": -2.816, "static_dielectric_constant": 5.116, "refractive_index": 1.502, "tauc_gap_ev": 6.1, "bulk_modulus_gpa": 37.27, "shear_modulus_gpa": 26.669, "electronic_dielectric_constant": 2.228, "hse06_gap_between_levels_at_gamma_ev": 5.185, "failures": [], "structure_from_the_learned_potential": {"cubic_cell_side_angstrom": 11.096, "positions_angstrom": {"Li": [[3.626, 4.91, 5.853], [0.32, 8.813, 1.758], [1.528, 6.74, 3.928], [1.944, 4.574, 10.637], [1.553, 10.806, 2.617], [7.701, 7.116, 10.46], [10.453, 0.624, 3.863]], "Na": [[0.278, 5.782, 8.646], [3.23, 4.141, 3.14], [10.379, 8.288, 10.466], [7.902, 3.319, 1.558], [2.66, 6.503, 1.367], [8.913, 9.427, 3.597], [3.003, 0.843, 4.617], [0.984, 10.822, 10.195], [7.762, 10.071, 9.633]], "O": [[3.373, 4.283, 0.804], [3.741, 7.837, 9.835], [5.017, 2.44, 10.841], [1.025, 11.019, 4.459], [10.406, 9.445, 5.561], [9.453, 6.907, 6.479], [9.058, 2.891, 7.644], [5.078, 0.443, 9.064], [3.958, 3.166, 5.179], [5.242, 5.597, 7.172], [9.77, 7.917, 1.509], [0.367, 1.925, 9.975], [8.179, 3.092, 3.909], [6.705, 1.496, 2.596], [0.537, 2.042, 7.41], [9.607, 1.707, 0.801], [9.038, 9.145, 7.804], [7.514, 6.572, 1.468], [7.338, 5.686, 5.577], [5.493, 6.0, 3.148], [2.643, 1.426, 8.83], [10.929, 10.799, 1.929], [1.177, 5.393, 2.633], [9.822, 4.864, 4.98], [0.224, 3.811, 0.635], [0.851, 8.458, 3.566], [1.555, 6.321, 10.472], [4.336, 9.363, 0.716], [4.795, 4.68, 9.62], [0.467, 10.116, 7.841], [9.102, 6.915, 9.167], [7.259, 1.91, 9.446], [10.742, 3.247, 3.093], [3.095, 10.106, 8.005], [1.664, 3.974, 8.861], [8.467, 0.459, 4.307], [5.41, 7.481, 5.333], [3.38, 10.841, 2.716], [6.289, 1.821, 5.269], [9.798, 10.492, 10.558], [9.247, 3.539, 10.14], [4.124, 8.288, 3.138], [6.019, 4.516, 0.944], [6.399, 8.398, 10.264], [1.875, 8.922, 5.951], [1.636, 7.896, 8.405], [10.232, 2.285, 5.355], [3.262, 6.136, 4.485], [9.523, 0.433, 7.097], [5.968, 10.07, 2.562], [4.178, 0.964, 6.626], [8.797, 6.996, 3.811], [4.962, 6.865, 0.757], [5.345, 3.054, 7.492], [6.407, 0.322, 0.216], [7.076, 7.501, 7.432], [1.461, 8.853, 10.974], [7.208, 4.436, 8.677], [8.339, 10.652, 1.68], [9.605, 5.228, 1.988]], "Si": [[9.734, 0.006, 0.916], [6.001, 6.014, 1.62], [5.899, 1.311, 10.152], [8.85, 6.13, 5.19], [11.091, 4.524, 2.1], [0.823, 9.472, 4.784], [2.108, 7.738, 10.026], [4.951, 8.202, 10.846], [4.511, 7.011, 4.043], [6.257, 6.609, 6.378], [10.139, 10.049, 7.04], [1.82, 9.231, 7.524], [4.369, 9.698, 2.305], [9.003, 6.74, 2.176], [10.12, 1.906, 6.912], [6.826, 0.081, 1.774], [5.623, 4.443, 8.269], [1.37, 2.453, 8.743], [3.753, 0.478, 8.121], [10.428, 2.711, 10.935], [7.42, 1.605, 4.107], [8.179, 3.169, 8.968], [4.703, 4.009, 0.028], [9.714, 3.395, 4.328], [8.675, 7.546, 7.789], [4.962, 2.322, 6.067]]}}, "structure_relaxed_by_dft": {"cubic_cell_side_angstrom": 11.101, "positions_angstrom": {"Li": [[3.562, 4.906, 5.896], [0.341, 8.833, 1.73], [1.499, 6.733, 3.936], [1.964, 4.586, 10.63], [1.582, 10.864, 2.598], [7.716, 7.135, 10.515], [10.456, 0.649, 3.826]], "Na": [[0.221, 5.77, 8.73], [3.234, 4.156, 3.163], [10.372, 8.314, 10.472], [7.897, 3.301, 1.549], [2.678, 6.502, 1.373], [8.954, 9.424, 3.592], [2.98, 0.872, 4.644], [0.943, 10.839, 10.121], [7.762, 10.091, 9.605]], "O": [[3.38, 4.292, 0.817], [3.749, 7.847, 9.846], [5.023, 2.424, 10.885], [1.014, 11.035, 4.446], [10.421, 9.44, 5.565], [9.463, 6.886, 6.504], [9.057, 2.882, 7.641], [5.077, 0.45, 9.078], [3.937, 3.169, 5.197], [5.238, 5.607, 7.191], [9.767, 7.926, 1.504], [0.355, 1.937, 9.958], [8.175, 3.09, 3.894], [6.712, 1.478, 2.582], [0.537, 2.037, 7.396], [9.599, 1.715, 0.785], [9.057, 9.133, 7.817], [7.51, 6.58, 1.512], [7.339, 5.68, 5.587], [5.459, 5.985, 3.157], [2.643, 1.438, 8.815], [10.957, 10.821, 1.892], [1.183, 5.385, 2.639], [9.82, 4.852, 4.983], [0.223, 3.811, 0.632], [0.842, 8.462, 3.558], [1.556, 6.34, 10.495], [4.326, 9.368, 0.733], [4.801, 4.653, 9.634], [0.48, 10.1, 7.84], [9.108, 6.908, 9.194], [7.256, 1.928, 9.457], [10.743, 3.236, 3.09], [3.106, 10.107, 8.015], [1.655, 3.99, 8.844], [8.469, 0.458, 4.302], [5.415, 7.484, 5.341], [3.424, 10.856, 2.766], [6.28, 1.832, 5.254], [9.787, 10.515, 10.53], [9.252, 3.558, 10.133], [4.128, 8.284, 3.147], [6.03, 4.52, 0.949], [6.408, 8.427, 10.281], [1.896, 8.948, 5.934], [1.665, 7.876, 8.382], [10.218, 2.27, 5.35], [3.242, 6.15, 4.52], [9.534, 0.42, 7.117], [5.998, 10.039, 2.55], [4.19, 0.958, 6.63], [8.816, 7.002, 3.83], [4.976, 6.875, 0.76], [5.352, 3.055, 7.494], [6.435, 0.3, 0.205], [7.087, 7.502, 7.437], [1.453, 8.891, 10.926], [7.217, 4.452, 8.664], [8.368, 10.65, 1.679], [9.613, 5.233, 2.0]], "Si": [[9.744, 0.015, 0.895], [5.996, 6.016, 1.637], [5.906, 1.308, 10.17], [8.856, 6.124, 5.206], [11.099, 4.517, 2.101], [0.827, 9.483, 4.774], [2.113, 7.749, 10.013], [4.955, 8.217, 10.861], [4.498, 7.011, 4.064], [6.257, 6.608, 6.389], [10.151, 10.04, 7.047], [1.841, 9.223, 7.515], [4.387, 9.696, 2.327], [9.011, 6.747, 2.191], [10.119, 1.896, 6.908], [6.849, 0.058, 1.766], [5.625, 4.442, 8.275], [1.366, 2.462, 8.728], [3.758, 0.479, 8.126], [10.426, 2.722, 10.927], [7.413, 1.602, 4.099], [8.181, 3.18, 8.963], [4.712, 3.998, 0.045], [9.71, 3.386, 4.323], [8.683, 7.536, 7.809], [4.961, 2.326, 6.07]]}}, "run_times": ["melt and quench on the learned potential PET-MAD-S 1.6 (with VASP's single points, to correct its pressure), 6 runs (102 atoms): 4,443 to 6,888 s each on 4 vCPUs (AMD EPYC).", "r²SCAN+rVV10 relaxation in VASP, 6 runs (102 atoms): 396 to 1,273 s each on 16 vCPUs (AMD EPYC, Intel Xeon).", "r²SCAN response to a field in VASP, 4 runs (102 atoms): 860 to 1,852 s each on 16 vCPUs (AMD EPYC, Intel Xeon).", "r²SCAN+rVV10 force constants in VASP, 4 runs (102 atoms): 763 to 1,349 s each on 16 vCPUs (AMD EPYC).", "r²SCAN+rVV10 elastic constants in VASP, 6 runs (102 atoms): 1,252 to 2,685 s each on 16 vCPUs (AMD EPYC, Intel Xeon).", "HSE06 levels in VASP, 4 runs (102 atoms): 84 to 167 s each on 16 vCPUs (AMD EPYC).", "r²SCAN optical spectrum in VASP, 4 runs (102 atoms): 523 to 666 s each on 16 vCPUs (AMD EPYC).", "r²SCAN response to a field in VASP (again, by damped steps, as the Born charges had missed their sum rule) (102 atoms): 1,998 s on 16 vCPUs (AMD EPYC)."]}